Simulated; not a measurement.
{"material": "amorphous Sb₂₀Ge₆Te₆₃Se₁₁", "family": "selector and phase-change alloys", "design": {"base": "Te", "second": "Sb", "second_percent": 20, "third": "Ge", "third_percent": 6, "fourth": "Se", "fourth_percent": 11}, "nominal_atomic_percent": {"Ge": 6.0, "Sb": 20.0, "Se": 11.0, "Te": 63.0}, "method": "One cell of this glass, which learned potentials quenched from the melt and DFT then relaxed. One cell's values scatter about the glass's. The melts were cooled under a load, which was chosen to bring six trial glasses near their measured densities. So fast a quench leaves more disorder than a real glass has, and the composition may really crystallise or unmix. The cells were relaxed in r²SCAN+rVV10 at one k-point, without spin, first by VASP and then more tightly by our DFT code, which moved this cell's atoms by up to 0.98 Å. The density, the neighbours, the spectrum and HSE06's levels are our DFT code's, of the cells as it left them. The moduli, the formation energy and any dielectric constant are VASP's, of the cells as VASP had left them. A cell counts as relaxed if no force is over 0.15 eV/Å. A learned potential proposes how the ions follow a strain or a field, and directions in which it slides are pinned. That can leave one cell's modulus a fifth too high. The moduli are Voigt's averages, an upper bound. Neighbours are counted within 0.4 Å of the sum of their covalent radii but not across four-membered rings, and their means are over the atoms. The mean bond length averages each kind of bond's median. The formation energy is from the elements' crystals and molecules, whose runs had their own cutoff and k-meshes, with no correction. The electrons' responses are plain r²SCAN's. The spectrum is our DFT code's, of independent electrons on a 2×2×2 mesh, with the empty bands raised by HSE06's shift. Tauc's line is fitted where α is 100,000 to 400,000 per cm. The index is at 1550 nm, from that spectrum alone. The index leaves out the defects' absorption, below the Tauc gap or under 0.25 eV in r²SCAN. From that cut up to the foot of the range of Tauc's fit, or to 0.2 eV above the cut if that is higher, ε₂ is capped by a curve of Tauc's form, (1 − cut/E)², which is scaled to meet the spectrum there, so that ε₂ falls to zero with no step. That shape is a choice. The cut, and the share of ε₂ that the cap keeps, are the whole glass's. A nearly gapless cell's index can be a fifth from the others'. In plain r²SCAN this cell's gap is 0.26 eV at Γ, but 0.05 eV on the spectrum's mesh, so a gap at Γ overstates its band gap.", "check_against_measurements": {"summary": "Against measurements on chalcogenide films and glasses, this method's mean error, and its root-mean-square error in a change, were: density 3% low and 4% (32 cases, and 1 with no value); Young's modulus 14% low and 20% (32 cases); index 7% high and 11% (18 cases); dielectric constant κ 4% high and 24% (8 cases, and 2 with no value); Tauc gap 22% low and 29% (27 cases). Over amorphous materials of all sorts, they were 1% high and 2% for 50 bond lengths, and 1% high and 13% for 53 coordination numbers. Between like materials the Tauc gap did no better than predicting no change. There were too few cases to judge dielectric constant κ. No formation energy or thermal conductivity was compared. The check didn't have the cap on the spectrum, or our DFT code's relaxation, spectra and levels, so the errors with those are untested.", "properties": {"density": {"bar": "met", "least_change_taken_as_resolved": "10%"}, "Young's modulus": {"bar": "missed, with an error in a change of 20%, against a bar of 13% and 44% for predicting no change", "least_change_taken_as_resolved": "22%"}, "refractive index": {"bar": "missed, with an error in a change of 11%, against a bar of 3.5% and 22% for predicting no change", "least_change_taken_as_resolved": "13%"}, "mean bond length": {"bar": "missed, with an error in a change of 2.7% among films, against a bar of 2% and 22% for predicting no change", "least_change_taken_as_resolved": "4%"}, "mean coordination number": {"bar": "missed, with an error in a change of 13% (15% among films), against a bar of 10% and 69% for predicting no change", "least_change_taken_as_resolved": "17%"}}, "failed": {"Tauc gap, between like materials": "an error in a change of 29%, against a bar of 9% and 24% for predicting no change"}}, "atoms_in_the_cell": {"Ge": 6, "Sb": 20, "Se": 11, "Te": 63}, "density_g_per_cm3": 5.567, "youngs_modulus_gpa": null, "mean_coordination": 2.62, "mean_bond_length_angstrom": 2.8, "formation_energy_ev_per_atom": 0.012, "refractive_index": 4.404, "tauc_gap_ev": 0.652, "bulk_modulus_gpa": null, "shear_modulus_gpa": null, "hse06_gap_between_levels_at_gamma_ev": 0.411, "failures": ["It gave no response to a field. As VASP had left it, its gap in r²SCAN is under 0.25 eV, which is too narrow for a finite field."], "structure_from_the_learned_potential": {"cubic_cell_side_angstrom": 14.97, "positions_angstrom": {"Ge": [[9.809, 10.509, 12.531], [0.768, 12.128, 11.578], [14.857, 8.492, 12.542], [6.195, 10.895, 13.581], [11.293, 7.198, 12.042], [7.533, 0.602, 5.262]], "Sb": [[12.523, 14.859, 2.666], [2.423, 8.441, 9.612], [14.418, 11.481, 8.241], [1.68, 0.781, 1.479], [7.693, 14.151, 12.03], [5.636, 5.757, 9.325], [8.591, 2.809, 9.85], [9.757, 12.183, 0.819], [3.104, 9.093, 14.897], [3.734, 13.696, 13.527], [0.326, 2.546, 4.96], [13.742, 3.424, 1.023], [5.513, 8.868, 6.629], [6.114, 7.282, 2.783], [2.767, 5.683, 6.293], [14.397, 8.517, 6.227], [11.821, 10.892, 4.218], [4.864, 2.325, 11.441], [6.278, 1.645, 2.099], [4.423, 13.184, 2.59]], "Se": [[6.826, 2.718, 4.378], [13.623, 12.399, 10.583], [4.058, 0.731, 3.197], [2.318, 13.005, 0.989], [3.919, 11.1, 12.842], [8.56, 14.674, 9.481], [1.437, 14.243, 12.391], [7.533, 14.128, 3.421], [2.97, 5.489, 8.9], [11.181, 9.346, 10.96], [3.645, 1.773, 13.937]], "Te": [[8.985, 8.216, 3.457], [9.664, 0.31, 1.399], [8.783, 11.013, 3.736], [11.582, 11.166, 7.754], [8.94, 3.852, 6.999], [5.093, 14.244, 10.869], [11.58, 13.848, 5.236], [5.793, 14.818, 7.129], [14.733, 8.599, 1.785], [10.689, 1.178, 13.861], [14.371, 8.504, 9.961], [2.991, 12.479, 4.96], [7.529, 11.051, 11.31], [2.012, 3.737, 13.77], [3.131, 2.674, 6.174], [5.905, 8.513, 14.635], [12.884, 2.314, 7.64], [2.431, 8.825, 6.787], [5.261, 5.293, 12.035], [8.193, 11.669, 7.903], [11.612, 4.647, 6.766], [2.444, 11.372, 9.701], [7.414, 2.155, 12.667], [1.607, 3.622, 2.709], [12.548, 2.836, 3.531], [14.937, 6.747, 4.049], [14.391, 14.206, 7.197], [10.903, 12.785, 13.182], [12.026, 5.922, 3.187], [11.972, 1.851, 10.264], [8.28, 8.962, 7.637], [11.289, 3.806, 14.405], [6.059, 2.752, 8.614], [6.781, 13.004, 14.969], [13.045, 7.22, 13.956], [14.922, 2.8, 12.133], [2.079, 2.236, 8.717], [5.692, 10.006, 3.56], [12.626, 12.074, 1.66], [8.815, 6.533, 12.563], [9.361, 9.34, 14.766], [14.082, 0.801, 0.019], [2.851, 9.755, 3.436], [11.074, 14.236, 9.81], [5.492, 4.369, 1.308], [9.943, 1.052, 6.212], [12.051, 5.418, 10.23], [5.92, 6.235, 5.622], [8.276, 4.314, 0.708], [2.2, 7.297, 12.84], [0.134, 10.793, 13.719], [14.675, 10.957, 4.883], [14.798, 5.205, 10.657], [5.612, 12.18, 6.34], [11.375, 8.652, 6.547], [1.967, 14.484, 8.383], [5.42, 8.689, 9.571], [3.17, 7.118, 2.129], [9.263, 4.976, 3.227], [8.816, 5.744, 9.883], [11.907, 8.642, 2.232], [14.881, 5.209, 6.646], [0.398, 14.711, 3.8]]}}, "structure_relaxed_by_dft": {"cubic_cell_side_angstrom": 15.202, "positions_angstrom": {"Ge": [[10.022, 10.679, 12.769], [0.817, 12.37, 11.879], [15.07, 8.653, 12.951], [6.396, 11.021, 13.823], [11.513, 7.288, 12.249], [7.565, 0.655, 5.444]], "Sb": [[12.842, 15.007, 2.577], [2.276, 8.847, 9.853], [14.396, 11.944, 8.573], [1.819, 0.651, 1.545], [7.747, 14.454, 12.1], [5.558, 5.944, 9.234], [8.71, 3.028, 9.959], [10.05, 12.375, 0.829], [3.263, 9.298, 15.011], [3.931, 13.932, 13.746], [0.229, 2.346, 5.009], [14.128, 3.371, 1.113], [5.23, 9.177, 5.576], [6.186, 6.992, 2.312], [2.734, 5.42, 6.219], [14.593, 8.532, 6.377], [12.176, 11.222, 4.243], [4.897, 2.47, 11.44], [6.443, 1.334, 2.288], [4.425, 13.231, 2.734]], "Se": [[6.816, 2.712, 4.415], [13.87, 12.827, 10.996], [4.111, 0.595, 3.319], [2.441, 13.118, 1.03], [4.116, 11.321, 13.073], [8.715, 14.826, 9.648], [1.563, 14.434, 12.78], [7.627, 14.427, 3.552], [2.986, 5.611, 8.785], [11.337, 9.463, 11.181], [3.78, 1.93, 14.011]], "Te": [[9.504, 8.467, 4.489], [10.128, 0.35, 1.293], [8.812, 11.018, 3.812], [11.526, 12.146, 7.951], [9.141, 3.804, 7.018], [5.144, 14.37, 11.024], [11.748, 13.997, 5.242], [5.887, 15.035, 7.329], [14.752, 8.907, 1.855], [10.926, 1.28, 14.03], [14.646, 8.73, 10.341], [3.028, 12.407, 5.053], [7.72, 11.198, 11.552], [1.791, 3.499, 14.071], [3.094, 2.542, 6.423], [5.97, 8.513, 14.486], [13.012, 2.398, 7.852], [2.164, 8.939, 7.037], [5.116, 5.361, 11.928], [8.148, 11.759, 8.165], [11.796, 4.693, 6.94], [2.399, 11.714, 9.896], [7.42, 2.222, 12.695], [1.62, 3.472, 2.882], [12.795, 2.731, 3.557], [15.143, 6.999, 4.016], [14.82, 14.537, 7.46], [11.05, 12.986, 13.43], [12.143, 5.899, 3.26], [12.168, 1.988, 10.469], [7.665, 9.11, 7.776], [11.698, 3.861, 14.588], [6.216, 2.81, 8.67], [7.027, 12.997, 0.17], [13.147, 7.421, 14.268], [0.058, 2.735, 12.002], [2.002, 2.426, 9.02], [6.081, 10.215, 3.055], [13.024, 12.26, 1.609], [9.052, 6.515, 12.731], [9.681, 9.582, 15.065], [14.329, 0.733, 0.127], [3.079, 9.6, 3.488], [11.229, 14.589, 10.178], [5.881, 4.387, 1.12], [10.019, 1.093, 6.31], [12.374, 5.629, 10.385], [6.001, 6.496, 5.208], [8.68, 4.207, 0.598], [2.114, 7.384, 13.245], [0.33, 10.987, 14.048], [14.782, 11.104, 5.259], [15.047, 5.401, 11.015], [5.571, 12.374, 6.619], [11.238, 9.551, 6.745], [2.024, 14.899, 8.815], [5.48, 8.868, 9.601], [3.38, 7.102, 1.986], [9.474, 4.987, 3.149], [8.871, 5.946, 10.043], [11.894, 8.644, 2.556], [15.125, 5.164, 6.505], [0.483, 14.791, 3.793]]}}, "structure_as_vasp_had_left_it": {"cubic_cell_side_angstrom": 15.201, "positions_angstrom": {"Ge": [[9.982, 10.728, 12.63], [0.826, 12.37, 11.867], [15.085, 8.674, 12.967], [6.402, 11.033, 13.884], [11.492, 7.315, 12.185], [7.569, 0.614, 5.426]], "Sb": [[12.814, 14.982, 2.504], [2.33, 8.837, 9.836], [14.53, 11.846, 8.486], [1.799, 0.716, 1.463], [7.754, 14.45, 12.187], [5.66, 5.725, 9.187], [8.775, 2.915, 10.14], [10.0, 12.401, 0.722], [3.233, 9.395, 15.122], [3.916, 13.92, 13.771], [0.227, 2.347, 4.958], [14.031, 3.409, 1.075], [5.431, 8.936, 6.502], [6.053, 7.249, 2.682], [2.873, 5.267, 6.033], [14.603, 8.604, 6.348], [11.957, 11.142, 4.067], [4.869, 2.409, 11.523], [6.534, 1.545, 2.237], [4.505, 13.345, 2.676]], "Se": [[6.863, 2.727, 4.493], [13.899, 12.72, 10.893], [4.149, 0.71, 3.147], [2.472, 13.171, 1.013], [4.097, 11.299, 13.116], [8.697, 14.897, 9.687], [1.539, 14.439, 12.773], [7.583, 14.44, 3.515], [3.081, 5.599, 8.594], [11.263, 9.456, 11.05], [3.678, 1.938, 14.096]], "Te": [[9.1, 8.454, 3.949], [10.052, 0.37, 1.313], [8.967, 11.184, 3.609], [11.654, 11.973, 7.902], [9.278, 3.618, 7.175], [5.16, 14.361, 11.044], [11.808, 13.891, 5.119], [5.886, 14.984, 7.317], [14.582, 8.874, 1.868], [10.906, 1.293, 14.067], [14.713, 8.698, 10.332], [3.061, 12.673, 5.052], [7.614, 11.253, 11.52], [1.713, 3.533, 13.971], [3.149, 2.417, 6.353], [5.97, 8.59, 14.802], [13.168, 2.225, 7.739], [2.21, 9.077, 7.007], [5.021, 5.334, 11.883], [8.235, 11.88, 8.316], [11.909, 4.555, 6.874], [2.461, 11.702, 9.923], [7.365, 2.199, 12.853], [1.599, 3.509, 2.825], [12.758, 2.642, 3.542], [15.137, 6.968, 4.049], [14.949, 14.465, 7.396], [11.049, 13.012, 13.29], [12.141, 5.878, 3.368], [12.217, 1.92, 10.342], [8.12, 9.207, 7.844], [11.634, 3.897, 14.576], [6.276, 2.692, 8.821], [6.951, 13.135, 0.118], [13.11, 7.457, 14.22], [0.157, 2.716, 11.792], [2.08, 2.467, 8.997], [5.705, 10.074, 3.576], [12.932, 12.223, 1.476], [9.039, 6.556, 12.755], [9.592, 9.634, 14.923], [14.305, 0.791, 0.03], [2.916, 9.858, 3.583], [11.228, 14.577, 10.089], [5.798, 4.457, 1.376], [10.044, 0.959, 6.278], [12.344, 5.636, 10.325], [6.062, 6.339, 5.596], [8.549, 4.409, 0.834], [2.139, 7.448, 13.342], [0.289, 11.028, 14.048], [14.703, 11.083, 5.124], [15.055, 5.46, 10.965], [5.633, 12.384, 6.44], [11.161, 9.561, 6.577], [2.078, 14.909, 8.868], [5.658, 8.732, 9.512], [3.249, 7.239, 2.172], [9.476, 4.988, 3.419], [8.899, 5.855, 10.087], [11.744, 8.498, 2.329], [0.011, 5.127, 6.463], [0.441, 14.773, 3.67]]}}, "notes_on_the_results": {"why_null": "Values of youngs_modulus_gpa, bulk_modulus_gpa and shear_modulus_gpa that aren't known to be sound are left out."}, "run_times": ["melt and quench on a learned NEP in LAMMPS, and an anneal on PET-MAD-S 1.6, 6 runs (100 atoms): 886 to 927 s each on 4 vCPUs (AMD EPYC).", "r²SCAN+rVV10 relaxation in our DFT code, 5 runs (100 atoms): 164 to 294 s each on 8 vCPUs (AMD EPYC).", "r²SCAN optical spectrum and HSE06 levels in our DFT code, 5 runs (100 atoms): 133 to 180 s each on 16 vCPUs (AMD EPYC)."]}